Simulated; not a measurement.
{"formula": "SnO2", "space_group": "Pbcn", "property": "core-level binding energy in X-ray photoemission", "of": {"line": "Sn 3d5/2"}, "method": {"name": "HSE06 without the valence electrons' spin–orbit coupling, with a core electron taken out of one atom in a supercell of 48 atoms, and the valence electrons relaxed (ΔSCF)", "program": "dft", "known_error": "In our tests without moments, this calculation in HSE06 put 15 measured lines of elements past Ti too low by 0.4 to 2.8 eV, so only differences between one element's crystals should be set against measurements."}, "notes": ["The hole leaves the supercell charged. The DFT code adds 0.60 eV for its periodic images, with the electrons' permittivity of 4.1 to 4.3 that it gives in r²SCAN.", "Counted from the valence band's top, an energy tells as much of that top as of the atom's charge, and a spectrum that is counted from the Fermi level would lie higher.", "The energies are the calculation's own, with no measured line to set their scale. In the supercell, the DFT code's search for a lower state of the electrons was off. Satellites, vibrations and surfaces are left out.", "The remaining notes are on the crystal's structure and ground state.", "The gap of an oxide of Zn, Cd, In or tetravalent Sn in r²SCAN is often half the real one."], "structure": {"cell": {"a": 4.731, "b": 5.745, "c": 5.239}, "sites": [["Sn", "4c", 0, 0.1651, 0.25], ["O", "8d", 0.2298, 0.1077, 0.5789]], "relaxed_in": "r²SCAN", "starting_structure": "a calculated one from the Open Quantum Materials Database"}, "values": {"binding_energy_from_the_valence_band_top_eV": 480.77, "counted_from": "the valence band's top"}, "ground_state": {"method": "r²SCAN", "program": "dft", "energy_above_hull_meV_per_atom": 17, "magnetic_order": "none"}, "notes_on_the_results": {"notes": ["The same calculation in plain r²SCAN gives 484.05 eV. Part of that difference is the core's own, and alike in all of the element's crystals.", "The remaining notes are on the crystal's structure and ground state.", "The crystal lies 17 meV per atom above another structure of this formula, one from the Materials Project in space group P4_2/mnm."]}, "run_times": {"this_property": ["HSE06 single point (12 atoms, 32 k-points): 12 s on 16 vCPUs (AMD EPYC).", "r²SCAN DFPT permittivity and Born charges with their ground state (12 atoms, 128 k-points, further k-points of its own for the field's response): 28 s on 16 vCPUs (AMD EPYC).", "pydefect, image-charge correction: 2 s on 4 vCPUs (AMD EPYC).", "HSE06 ΔSCF core-level binding energy from a ground state and a spin-polarised core-hole run (48 atoms, 2×2×2 k-mesh): 14 min on 16 vCPUs (AMD EPYC).", "r²SCAN single point (12 atoms, 32 k-points): 6 s on 4 vCPUs (AMD EPYC).", "r²SCAN ΔSCF core-level binding energy from a ground state and a spin-polarised core-hole run (48 atoms, 2×2×2 k-mesh): 30 s on 16 vCPUs (AMD EPYC).", "Together these used 4.0 vCPU-hours."]}}